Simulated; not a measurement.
{"formula": "C6H14Cl2FeNO5", "space_group": "P-1", "property": "altermagnetism and spin splitting", "method": {"name": "r²SCAN+rVV10", "program": "dft", "known_error": "Its classing of a given order agreed with a second analysis for all 137 antiferromagnets in our tests, so it is as sure as the calculated order and structure."}, "notes": ["These values belong to the calculated collinear order, which may well not be the real one, and another order would have others.", "The remaining notes are on the crystal's structure and ground state.", "Without a U, the gap in r²SCAN+rVV10 of a compound with moments on an open d shell can be several times too narrow.", "r²SCAN+rVV10 can choose the wrong magnetic order, or give one to a crystal that really has none."], "values": {"is_altermagnet": false, "largest_spin_moment_within_a_sphere_μB": 3.86}, "structure": {"cell": {"a": 7.138, "b": 8.554, "c": 9.795, "alpha": 91.77, "beta": 98, "gamma": 94.03}, "sites": [["N", "2i", 0.0679, 0.2387, 0.3015], ["H", "2i", 0.0123, 0.2764, 0.2039], ["H", "2i", 0.0381, 0.8202, 0.5164], ["H", "2i", 0.0273, 0.3758, 0.9949], ["H", "2i", 0.0829, 0.4668, 0.3917], ["H", "2i", 0.1342, 0.9398, 0.664], ["H", "2i", 0.1107, 0.0177, 0.2151], ["H", "2i", 0.1623, 0.7204, 0.0001], ["H", "2i", 0.2237, 0.5962, 0.6254], ["H", "2i", 0.2473, 0.3386, 0.4752], ["H", "2i", 0.2462, 0.067, 0.3801], ["H", "2i", 0.2837, 0.422, 0.3144], ["H", "2i", 0.3232, 0.7294, 0.7613], ["H", "2i", 0.3102, 0.1591, 0.2308], ["H", "2i", 0.3693, 0.7619, 0.591], ["Fe", "2i", 0.374, 0.2378, 0.8334], ["C", "2i", 0.094, 0.8195, 0.6261], ["C", "2i", 0.1788, 0.3765, 0.3767], ["C", "2i", 0.1927, 0.111, 0.2802], ["C", "2i", 0.2614, 0.7201, 0.6526], ["C", "2i", 0.398, 0.9632, 0.9902], ["C", "2i", 0.4515, 0.4678, 0.0593], ["O", "2i", 0.0694, 0.645, 0.9465], ["O", "2i", 0.2766, 0.0308, 0.9132], ["O", "2i", 0.3591, 0.3378, 0.0373], ["O", "2i", 0.3708, 0.8405, 0.0534], ["O", "2i", 0.4747, 0.5514, 0.1691], ["Cl", "2i", 0.078, 0.2974, 0.7536], ["Cl", "2i", 0.462, 0.1412, 0.6386]], "relaxed_in": "r²SCAN+rVV10", "starting_structure": "a measured one from the Crystallography Open Database"}, "ground_state": {"method": "r²SCAN+rVV10", "program": "dft", "energy_above_hull_meV_per_atom": 121, "magnetic_order": "antiferromagnetic"}, "notes_on_the_results": {"notes": ["In the calculated order, spins are opposed in all of the Fe–Fe pairs at 5.51 Å and in all at 5.54 Å. The real crystal's pattern can be another.", "It isn't an altermagnet, since an inversion takes one spin's atoms to the other's, which makes the two spins' bands the same at every k-point. None of the orders that were searched is one.", "The remaining notes are on the crystal's structure and ground state.", "Its volume ends 6% smaller than in the measured structure from which it began. The calculation leaves out thermal and zero-point expansion."]}}